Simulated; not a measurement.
{"formula": "YSc2MgO", "space_group": "P4/mmm", "property": "plasma frequency and Fermi velocity", "method": {"name": "r²SCAN", "program": "The DFT code and BoltzTraP2 26.3.1", "known_error": "In our tests on 28 metals, its plasma frequencies missed the measured ones by 13% in the median and were mostly too high, most of all in the magnets Fe and FeSn, at 1.7 and 2.6 times the measured."}, "notes": ["BoltzTraP2 interpolated the bands from 210 irreducible k-points. The sums over the Fermi surface are at 300 K, without spin–orbit coupling. The plasma frequency is Drude's, unscreened. All electrons are taken to have one mean free path λ, which isn't calculated. Correlations that make electrons heavier are left out."], "structure": {"cell": {"a": 4.52, "c": 4.777}, "sites": [["Y", "1a", 0, 0, 0], ["Sc", "2e", 0, 0.5, 0.5], ["Mg", "1c", 0.5, 0.5, 0], ["O", "1b", 0, 0, 0.5]], "relaxed_in": "r²SCAN", "starting_structure": "a calculated one from the Alexandria database"}, "values": {"plasma_frequency_eV": 2.94, "rms_fermi_velocity_1e5_m_per_s": 3.41, "resistivity_times_mean_free_path_1e-16_ohm_m2": 19.8, "lowest_plasma_frequency_eV": 2.87, "highest_plasma_frequency_eV": 3.07, "resistivity_times_mean_free_path_along_best_axis_1e-16_ohm_m2": 18.7, "resistivity_times_mean_free_path_along_worst_axis_1e-16_ohm_m2": 20.4}, "ground_state": {"method": "r²SCAN", "program": "dft", "energy_above_hull_meV_per_atom": 35, "magnetic_order": "none"}, "notes_on_the_results": {"notes": ["The plasma frequency is 2.87 eV in the ab plane and 3.07 along c, with a root mean square of 2.94. On their own k-mesh, these sums have 0.55 states per eV and atom at the Fermi level.", "The resistivity times λ is 20.4 × 10⁻¹⁶ Ω m² in the ab plane and 18.7 along c, with a harmonic mean of 19.8."]}, "run_times": {"this_property": ["r²SCAN single point with band energies, 3 runs (5 atoms, 432 k-points): from 9 s (bands at 84 k-points) to 17 s (bands at 320 k-points) on 4 vCPUs (AMD EPYC), summing to 41 s.", "BoltzTraP2, band interpolation and Boltzmann transport, 2 runs (5 atoms, 4 bands): 3 s (84 irreducible k-points) and 3 s (210 irreducible k-points) on 4 vCPUs (AMD EPYC).", "Together these used 3.1 vCPU-minutes."]}}